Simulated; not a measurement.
{"formula": "Ba2Bi2O2Se3", "space_group": "C2/m", "property": "refractive index and optical absorption", "method": {"name": "r²SCAN+rVV10 by independent particles, moved to HSE06's gap, without excitons, local fields, phonons or spin–orbit coupling", "program": "dft", "known_error": "In our tests on 54 crystals with direct gaps over 1.2 eV, it missed the refractive index measured below the gap by 3% on average, while Abbe numbers were about a quarter too high, and absorption near the edge was often only half the measured."}, "notes": ["If p, d or f levels of Bi form a band edge, spin–orbit coupling mixes them, which can shrink the spread between polarisations.", "The onsets share the error of HSE06's gap. In our tests on 56 compounds of Tl, Pb or Bi, HSE06 without spin–orbit coupling missed the measured gap by 0.5 eV on average, and was usually too wide.", "Coordinates of k are in the reciprocal axes of the conventional cell.", "The remaining notes are on the crystal's structure and ground state.", "Without spin–orbit coupling, the gap in r²SCAN+rVV10 of a compound of Pb, Bi or Po can be far wider than the real one, as it is in PbTe and Bi₂Te₃.", "With spin–orbit coupling a gap in r²SCAN+rVV10 is usually too narrow, so it needn't be nearer the real one than the gap without."], "caution": "Some of these results are doubtful; see the notes after them.", "structure": {"cell": {"a": 13.905, "b": 4.18, "c": 9.781, "beta": 123.6}, "sites": [["Ba", "4i", 0.0989, 0, 0.3963], ["Bi", "4i", 0.3135, 0, 0.8668], ["O", "4i", 0.3138, 0, 0.6543], ["Se", "2a", 0, 0, 0], ["Se", "4i", 0.3611, 0, 0.2709]], "relaxed_in": "r²SCAN+rVV10", "starting_structure": "a measured one from the Crystallography Open Database"}, "values": {"refractive_index_at_long_wavelengths": 2.91, "electronic_permittivity": 8.44, "refractive_index_at_589_nm": 3.48, "refractive_index_at_589_nm_by_polarisation": {"along c": 2.47, "perpendicular to the bc plane": 3.81, "along b": 3.96}, "birefringence_at_long_wavelengths": 0.864, "birefringence_at_589_nm": 1.492, "abbe_number": null, "onset_of_direct_absorption_at_1_per_μm_eV": 2.0, "onset_above_band_gap_eV": 0.12, "onset_of_direct_absorption_at_10_per_μm_eV": 2.67, "direct_absorption_at_589_nm_per_μm": 1.6, "efficiency_of_an_ideal_solar_cell_0.5_μm_thick_by_direct_absorption_percent": 20.7}, "ground_state": {"method": "r²SCAN+rVV10", "program": "dft", "energy_above_hull_meV_per_atom": 0, "magnetic_order": "none"}, "notes_on_the_results": {"notes": ["Every transition is moved up by 0.26 eV, which makes the least direct gap 1.93 eV, as in HSE06. The band gap in HSE06 is 1.88 eV, and without phonons nothing is absorbed between the two.", "The transition across r²SCAN+rVV10's least direct gap, at the zone-boundary point k = (1, 0, 0), is allowed: its Kane energy 2|p|²/m is 1.38 eV, as a mean over polarisations.", "Some polarisation reaches 1 per μm at 1.94 eV, and at 2.78 eV all of them do, a spread of 0.84 eV. The first polarisation lies nearly perpendicular to the bc plane and the last along c, 89° apart.", "Up to 9 eV, the mean ε₂, smoothed, has peaks of 17 at 3.1 eV and 6.0 at 7.0 eV.", "Light of 589 nm lies above the direct gap, so the index there is the real part of a complex one, which we haven't tested and which can change fast with the wavelength. The mean index rises by 0.6235 from 656 to 486 nm, for an Abbe number of 4.0, which doesn't count, since the crystal absorbs at or near those wavelengths.", "Sunlight (AM1.5G) offers 17.4 mA/cm² above the band gap of 1.88 eV, of which a film 500 nm thick on a mirror, with no reflection at its front, absorbs 14.2. With only the radiative loss of a perfect absorber with that gap, a film's efficiency would be 20.7%.", "Spin–orbit coupling, which is left out, narrows the least direct gap by 0.51 eV, and may move the onsets by as much. The absorption at 589 nm could then be much stronger. A solar cell's efficiency could be far from this one.", "The remaining notes are on the crystal's structure and ground state.", "The crystal's relaxation began in space group P2_1/c with 18 atoms in the primitive cell, and ended within 0.03 Å of the higher symmetry of space group C2/m."]}, "run_times": {"this_property": ["HSE06 single point with band energies (9 atoms, 54 k-points, bands at 5 k-points): 27 s on 16 vCPUs (AMD EPYC).", "r²SCAN+rVV10 single point with independent-particle optics, 2 runs (9 atoms, 81 k-points): 25 s (1 k-point for the optics, 27 empty bands) and 11 min (54 empty bands) on 4 vCPUs (AMD EPYC).", "Together these used 51 vCPU-minutes."]}}